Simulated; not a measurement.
{"formula": "Ti4FeRh5", "space_group": "P4/mmm", "property": "orbital make-up of the electronic states", "method": {"name": "r²SCAN, with Löwdin's projections of the states", "program": "our DFT code", "known_error": "In our tests on 61 crystals, our DFT code and VASP agreed within 0.05 eV on a centre and 1 point on a share nine times in ten, but another choice of orbitals often changes a share by 10 to 60% of itself, and typically moves a centre by 0.1 eV, or by 0.3 for an early metal's d and 0.7 for a metal's p."}, "notes": ["Our DFT code projects the states on free atoms' orbitals, made orthogonal by Löwdin's method, and our own script averages over energy, so counts and shares are approximate.", "A shell's centre is the mean energy of the middle 80% of its filled states, over all its element's atoms, and its marks are the means around their 10% and 90% points. Its count includes its share of the bonds, so a formally empty shell has one too.", "Energies are from the Fermi level, and states are counted down to −12 eV, or −17 for Ti 3d. A shell may have gaps between its marks, so its centre is a mean and needn't be a level. Weight in a distant band can pull a mark far out, and the centre too.", "Densities of states are of both spins, and are converged to about 5%, except beside narrow peaks and in dips. Those at the Fermi level are averaged over about 0.1 eV, so beside a steep edge they take in its tail.", "The rest of the states lies in shells that aren't named, such as most elements' outer s, or in no orbital, as between the atoms. Most metals' empty p shells aren't projected on, so their neighbours' counts and shares take in part of that weight.", "The remaining notes are on the crystal's structure and ground state.", "r²SCAN puts the magnetic metals Cr, Fe and Co too low in energy beside many of their compounds, so one that has been made can seem unstable, most of all where that element is among its competing phases.", "r²SCAN can give a metal moments that are too large, or that the real one lacks, and can choose the wrong order."], "caution": "The crystal's structure or ground state is in some doubt; see the notes after the results.", "structure": {"cell": {"a": 3.155, "c": 14.52}, "sites": [["Ti", "2g", 0, 0, 0.1876], ["Ti", "2g", 0, 0, 0.3972], ["Fe", "1a", 0, 0, 0], ["Rh", "1d", 0.5, 0.5, 0.5], ["Rh", "2h", 0.5, 0.5, 0.0971], ["Rh", "2h", 0.5, 0.5, 0.2966]], "relaxed_in": "r²SCAN", "starting_structure": "a calculated one from the Alexandria database"}, "values": {"filled_shells": {"Ti 3d": {"electrons_per_atom": 2.7, "centre_eV": -2.85, "lower_mark_eV": -4.9, "upper_mark_eV": -0.4}, "Fe 3d": {"electrons_per_atom": 6.5, "centre_eV": -3.44, "lower_mark_eV": -5.3, "upper_mark_eV": -0.9}, "Rh 4d": {"electrons_per_atom": 8.3, "centre_eV": -3.47, "lower_mark_eV": -5.0, "upper_mark_eV": -1.7}}, "states_at_the_fermi_level_per_eV_per_atom": 0.86, "mean_states_per_eV_per_atom_in_ranges_from_the_fermi_level": {"−1.5 to 0 eV": 0.51, "−0.3 to 0 eV": 0.8, "0 to 0.3 eV": 1.07, "0 to 1.5 eV": 1.52}, "shares_at_the_fermi_level_percent": {"Ti 3d": 48, "Rh 4d": 33, "Fe 3d": 8, "the rest": 12}, "states_at_the_fermi_level_per_eV_per_atom_of_its_element": {"Ti 3d": 1.03, "Fe 3d": 0.65, "Rh 4d": 0.57}}, "ground_state": {"method": "r²SCAN", "program": "our DFT code", "energy_above_hull_meV_per_atom": 69, "magnetic_order": "ferromagnetic", "kind_of_order_is_decided_in_this_method": false}, "notes_on_the_results": {"notes": ["Within 1.5 eV of the Fermi level the density of states, per eV and atom and averaged over about 0.1 eV, is highest (1.81) at +1.10 eV. Within 1.5 eV of the Fermi level it is lowest (0.31) at −0.80 eV.", "The remaining notes are on the crystal's structure and ground state.", "The magnetic order is undecided, since the lowest states are too close to rank with confidence."]}, "run_times": {"this_property": ["Our DFT code, r²SCAN single point with density of states (10 atoms, 363 k-points, 2,205-point k-mesh for the density of states, spin-polarised): 26 s on 16 vCPUs (AMD EPYC)."]}}